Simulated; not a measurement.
{"formula": "CaMnRhGe2", "space_group": "I-4m2", "property": "magnetic ground state among collinear orders", "method": {"name": "r²SCAN", "program": "dft", "known_error": "On metals of V to Ni other than oxides and halides in our tests, it told rightly whether a magnet has a net moment or is an antiferromagnet in 82 of 96, made strong magnets' net moments 14% too large on average, and gave moments to 13 of 22 that have no magnetic order. Its competing phases and elements may have used any of our builds. Put on one zero, their energies agreed within 0.13 meV per atom in nine of ten, but about one magnetic run in fifty ended in another state."}, "notes": ["The moments are spins alone, and a site's is that within a sphere whose radius is about 0.4 of its atom's shortest bond.", "Plain r²SCAN's moments in the antiferromagnetic metals that we tested were about right where the measured ones are large, but 1 to 2 μB too high where those are about 2 μB or less. Plain r²SCAN also gives moments, small or large, to many metals that have no magnetic order."], "caution": "Some of these results are doubtful; see the notes after them.", "values": {"magnetic_order": "antiferromagnetic", "kind_of_order_is_decided_in_this_method": true, "net_moment_μB_per_formula_unit": 0.0, "site_moments_μB": {"Mn": [3.49, -3.49], "Ge": [0.09, -0.09, 0.0]}, "list_of_orders": [{"order": "the ground state's order (spins opposed in half of the Mn–Mn pairs at 4.07 Å and half at 6.12 Å)", "energy_meV_per_magnetic_atom": -14.9}, {"order": "parallel spins", "energy_meV_per_magnetic_atom": 0}, {"order": "spins opposed in none of the Mn–Mn pairs at 4.07 Å and all at 6.12 Å", "energy_meV_per_magnetic_atom": 22}, {"order": "spins opposed in all of the Mn–Mn pairs at 4.07 Å and half at 6.12 Å", "energy_meV_per_magnetic_atom": 201}]}, "structure": {"cell": {"a": 4.07, "c": 10.859}, "sites": [["Ca", "2a", 0, 0, 0], ["Mn", "2c", 0, 0.5, 0.25], ["Rh", "2d", 0, 0.5, 0.75], ["Ge", "4e", 0, 0, 0.3816]], "relaxed_in": "r²SCAN", "starting_structure": "a calculated one, made by putting other elements into a structure from the Materials Project or the Crystallography Open Database and relaxing it with the learned potential PET-OMat"}, "ground_state": {"method": "r²SCAN", "program": "dft", "energy_above_hull_meV_per_atom": 32}, "notes_on_the_results": {"notes": ["By their coarse meshes of k-points, the list's energies can be several meV off.", "Spins are opposed in half of the Mn–Mn pairs at 4.07 Å and in all at 5.76 Å. The spins form alternating (101) layers, 3.8 Å apart.", "This is the lowest state found from four collinear starts. The list's distances and energies, per Mn, are from rougher runs with fewer k-points, on the structure relaxed from parallel spins. With the two compared states relaxed and with the full k-points, this state lies 18.0 meV per Mn below parallel spins.", "In its magnetic order, a distortion shifts atoms by up to 0.01 Å, which is averaged out in the structure that is given."]}}